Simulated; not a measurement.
{"step": "HCO* → CO* + H*", "face": "Ru(0001)", "about": "Part of a network of reactions for the thermal atomic layer deposition of Ru on itself. The slab was cut from the crystal at rev-vdW-DF2's lattice (a = 2.711, c = 4.276 Å), and is 6.4 Å thick, with its lowest 50% of atoms held. In rev-vdW-DF2's tests of this slab with Cl, CO and an adatom, a finer k-mesh than the energies' moved an energy of adsorption by up to 0.01 eV (0.5%), a wider cell (where the site was the same) by 0.01 eV (0.6%), and more held layers by 0.07 eV (3.3%), where the percentages are of those energies' mean size.", "method": "Plane-wave PAW DFT in our DFT code. rev-vdW-DF2 made the structures and vibrations, from starts that learned potentials proposed, and r²SCAN+rVV10, optB88-vdW and RPBE are single points on those structures. optB88-vdW is close kin to rev-vdW-DF2, so their agreement shows little, and RPBE has no dispersion, so it binds large fragments too weakly. A star marks what is adsorbed. Each fragment is alone in its cell on a clean face, where a film that grows is crowded and rough. Energies are electronic, with no zero-point energy unless they say so. The slab is Ru64, with its lowest 32 atoms held, in a cell of 1.02 nm² by 22.5 Å, with a dipole correction. Its k-mesh is 2×2 shifted for structures and 3×3 shifted for energies, which are extrapolated from a Gaussian smearing of 0.2 eV. Each energy had a search for lower electronic states. rev-vdW-DF2's also tested for a magnet, and the other methods have spin only where it found one. Wavenumbers are with the slab held still, so by the reduced mass the stretch of a bond to one of its atoms is too low, by up to about half where that atom is much the lighter. Reactants and products are each at their lowest found, and apart, from runs that aren't among those timed here. Atoms count as bonded within 1.22 times the sum of their covalent radii plus 0.1 Å, and hollows of different stacking aren't told apart.", "search": "The learned potential PET-MAD began 18 scans and 40 guesses with the bonds half made, and refined the lowest, which it also tried at 24 other places. Another learned potential climbed from 32 copies of the lowest tops. DFT tried 3 of the lowest paths, and a lower one may exist. Moves between sites and conformers are taken to be faster than the step. One calculator jumped between all these structures, which is the likely cause of any warning on its trajectory's energy.", "known_errors": ["Against 15 barriers of small molecules on Ru, Rh, Ir and NiAl, derived from measurements (three are those of functionals that match molecular beams, one of them RPBE), the mean absolute error was 0.41 eV (46% of the mean size) in rev-vdW-DF2, 0.50 (55%) in r²SCAN+rVV10, 0.35 (39%) in optB88-vdW and 0.16 (18%) in RPBE. On average rev-vdW-DF2 put the 7 from the gas 0.56 eV (77%) too low, the 5 splittings on the surface 0.29 eV (31%) too low and the 3 recombinations 0.28 eV (22%) too high. In rev-vdW-DF2, 29 differences between them of over 0.2 eV (0.87 on average) were 58% off, and 86% had the right sign. So rev-vdW-DF2 missed our pass mark (0.2 eV and 25%, with differences under 50% off and 85% right in sign). RPBE met it. Trends between faces are barely tested. No measured case had a halogen, a precursor or a large ligand, or was on Mo or a silicide.", "A random 162 steps were searched again on PET-MAD alone, about three times as hard and from another seed. In rev-vdW-DF2 its top was over 0.1 eV lower (about 14% of a typical barrier) in 24, and that much higher in 11. Only 10 of the lower ones were converged saddles that lead to the products, and those were at most 0.5 eV lower.", "As a test of the program alone, VASP made r²SCAN+rVV10 single points on the same structures for 1099 steps of smaller fragments without spin. Its barriers differed from our DFT code's by a mean 0.004 eV (0.6% of their mean size), and by at most 0.03."], "outcome": "On the lowest proposed path DFT found no saddle, and its start relaxed straight to the products. The top is no stationary point: DFT relaxed it with its reacting coordinates held where PET-MAD's path was highest, and with springs on any other bond within the adsorbate that was about to part.", "reaction_energy_eV": {"rev-vdW-DF2": -1.04, "r²SCAN+rVV10": -1.1, "optB88-vdW": -1.04, "RPBE": -1.28, "range": "0.24 eV, 22% of their mean size (0.06 eV without RPBE)", "signs": "agree"}, "in_rev-vdW-DF2": {"apart": {"HCO*": "C to 2 Ru; O to 2 Ru", "CO*": "C to 1 Ru", "H*": "H to 3 Ru"}, "along_the_path": {"top": {"eV_against_the_top_on_the_structures_mesh": 0.0, "parting_C1–H2_Å": 1.3, "bonded": "C to 3 Ru; H to 1 Ru; O to 1 Ru"}, "after": {"eV_against_the_top_on_the_structures_mesh": -1.02, "parting_C1–H2_Å": 3.15, "bonded": "C to 3 Ru; H to 3 Ru"}}, "at_the_top": {"bonds_to_the_slab_Å": {"C1–Ru(s)": [2.05, 2.12, 2.17], "H2–Ru(s)": [1.77], "O3–Ru(s)": [2.25]}, "own_bonds_Å": {"C1–H2": 1.3, "C1–O3": 1.26}, "bader_charge_e": -0.59, "bader_charges_e": {"C1": 0.43, "H2": -0.0, "O3": -1.02}, "work_function_eV": {"clean": 5.3, "with_it": 5.41}, "d_band_centre_of_the_bonded_atoms_when_clean_eV": -1.46, "largest_move_of_a_slab_atom_Å": 0.11, "wavenumbers_cm-1": "52 173 277 304 444 529 1018 1375 1675", "structure_Å": "C1 0.00 0.00 1.41; H2 0.13 1.24 1.77; O3 -0.80 -0.61 2.17; Ru(s) 1.35 -0.79 0.08; Ru(s) -0.08 1.62 0.05; Ru(s) -1.48 -0.80 0.04"}}, "notes": ["Another path has a saddle in rev-vdW-DF2, at +0.36 eV from this top."], "run_times": ["a search for a fragment's poses with the learned potential PET-MAD (67 atoms): 106 s on 16 vCPUs (AMD EPYC).", "a search for a step's saddles with the learned potential PET-MAD (67 atoms): 573 s on 16 vCPUs (AMD EPYC).", "rev-vdW-DF2 search for a saddle and its ends in our DFT code, with the learned potential PET-MAD choosing the steps, 2 runs (67 atoms): 324 to 451 s each on 16 vCPUs (AMD EPYC).", "rev-vdW-DF2 relaxation of a slab in our DFT code (64 atoms): 29 s on 16 vCPUs (AMD EPYC).", "rev-vdW-DF2 single point on a slab in our DFT code, with a search for lower electronic states, 3 runs (64 to 67 atoms): 16 to 310 s each on 16 vCPUs (AMD EPYC).", "r²SCAN+rVV10 single point on a slab in our DFT code, with a search for lower electronic states, 2 runs (64 to 67 atoms): 116 to 130 s each on 16 vCPUs (AMD EPYC).", "optB88-vdW single point on a slab in our DFT code, with a search for lower electronic states, 2 runs (64 to 67 atoms): 32 to 43 s each on 16 vCPUs (AMD EPYC).", "RPBE single point on a slab in our DFT code, with a search for lower electronic states, 2 runs (64 to 67 atoms): 24 to 38 s each on 16 vCPUs (AMD EPYC).", "searches for saddles and their ends with a learned potential, and not DFT (67 atoms): 25 s on one shared H100.", "rev-vdW-DF2 force constants of an adsorbate by finite differences in our DFT code (67 atoms): 219 s on 16 vCPUs (AMD EPYC)."]}